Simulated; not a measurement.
{"formula": "La2MoO6", "space_group": "C2/c", "property": "dielectric response", "method": {"name": "r²SCAN perturbation theory, at 0 K", "program": "dft", "known_error": "In our tests against measurements, in r²SCAN, electronic permittivities under 5, in transition metals' compounds, were typically 10% off (4 crystals), and static ones under 20 were 4% off (85, mostly measured at room temperature)."}, "notes": ["The indices and the reflectance, at normal incidence, hold well below the gap and above the vibrations, and the polarisability is by Clausius and Mossotti's relation. A single permittivity is a mean over directions, and the single index and the reflectance follow from the mean electronic permittivity. The principal indices are listed lowest first, and the birefringence is their spread.", "Tensors have x along a and y in the plane of a and b, and a Born tensor is that of the atom at its site's listed position, with a row for each direction of the field. An element's sites are numbered in the structure's order.", "The listed frequencies are harmonic, at Γ and transverse, with each degenerate set given once. Stability away from Γ wasn't calculated.", "The remaining notes are on the crystal's structure and ground state.", "The gap in r²SCAN is typically 20 to 30% too narrow, by our tests."], "structure": {"cell": {"a": 17.03, "b": 11.637, "c": 5.641, "beta": 107.99}, "sites": [["La", "4e", 0, 0.1132, 0.25], ["La", "4e", 0, 0.6324, 0.25], ["La", "8f", 0.1722, 0.1166, 0.8853], ["Mo", "8f", 0.1533, 0.3561, 0.4414], ["O", "8f", 0.0753, 0.2402, 0.5894], ["O", "8f", 0.0823, 0.4619, 0.4818], ["O", "8f", 0.0932, 0.0144, 0.0785], ["O", "8f", 0.1075, 0.2784, 0.1528], ["O", "8f", 0.2262, 0.2987, 0.7243], ["O", "8f", 0.2284, 0.4432, 0.3626]], "relaxed_in": "r²SCAN", "starting_structure": "a guess, made by putting other elements into another crystal's structure, and relaxing or resizing it with learned potentials"}, "values": {"static_permittivity": 18.9, "electronic_permittivity": 4.37, "ionic_permittivity": 14.6, "refractive_index": 2.09, "principal_refractive_indices": [2.058, 2.082, 2.13], "birefringence": 0.072, "reflectance_below_the_gap": 0.124, "electronic_polarisability_Å3_per_formula_unit": 16.8, "static_permittivity_tensor": [[23.5, 0, -1.1], [0, 15.7, 0], [-1.1, 0, 17.6]], "electronic_permittivity_tensor": [[4.54, 0, -0.02], [0, 4.24, 0], [-0.02, 0, 4.33]], "born_charges_e": [{"site": "La1", "mean": 4.22, "tensor": [[4.36, 0, 0.3], [0, 4.33, 0], [0.53, 0, 3.96]]}, {"site": "La2", "mean": 4.51, "tensor": [[5.06, 0, -0.52], [0, 4.05, 0], [-0.25, 0, 4.42]]}, {"site": "La3", "mean": 4.45, "tensor": [[4.19, 0.04, 0.21], [0.44, 4.47, -0.6], [-0.42, 0.11, 4.68]]}, {"site": "Mo", "mean": 5.29, "tensor": [[6.01, 0.46, -0.23], [0.57, 4.85, -0.3], [0.14, -0.28, 5.02]]}, {"site": "O1", "mean": -2.68, "tensor": [[-2.82, 0.13, 0.21], [0.1, -2.84, -0.02], [0.08, -0.12, -2.39]]}, {"site": "O2", "mean": -2.06, "tensor": [[-2.63, 1.3, 0.4], [1.2, -2.49, 0.15], [0.27, 0.14, -1.06]]}, {"site": "O3", "mean": -2.81, "tensor": [[-3.06, -0.05, 0.27], [-0.02, -2.69, 0.26], [0.41, 0.26, -2.68]]}, {"site": "O4", "mean": -2.14, "tensor": [[-1.36, -0.27, -0.35], [-0.19, -1.76, -0.91], [-0.43, -0.93, -3.3]]}, {"site": "O5", "mean": -2.22, "tensor": [[-1.79, 0.21, -1.03], [0.11, -1.7, 0.8], [-0.91, 0.65, -3.16]]}, {"site": "O6", "mean": -2.2, "tensor": [[-3.26, -1.13, 0.62], [-1.3, -2.03, 0.16], [0.71, 0.24, -1.29]]}], "infrared_active_frequencies_cm-1": [80, 91, 94, 101, 103, 118, 125, 131, 133, 136, 146, 148, 165, 170, 178, 187, 193, 204, 205, 212, 231, 243, 251, 255, 269, 284, 284, 312, 317, 327, 347, 353, 369, 372, 381, 409, 416, 443, 448, 476, 490, 529, 547, 694, 700, 725, 736, 751, 773, 843, 850], "permittivity_that_each_adds": [0.51, 0.01, 0.48, 0.13, 0.02, 0.01, 1.33, 1.51, 0.6, 0.15, 1.65, 0.29, 0.19, 0.31, 0.06, 0.25, 0.52, 0.1, 0.03, 0.36, 0.1, 1.09, 0.23, 0.69, 0.25, 0.57, 0.52, 0.01, 0.15, 0.01, 0.27, 0.19, 0.34, 0.05, 0.11, 0.08, 0.03, 0.08, 0.14, 0.03, 0.19, 0.03, 0.0, 0.14, 0.35, 0.0, 0.14, 0.07, 0.15, 0.01, 0.03], "other_optical_frequencies_cm-1": [74, 80, 90, 95, 101, 108, 112, 115, 125, 127, 131, 136, 148, 155, 159, 166, 177, 182, 195, 202, 207, 212, 223, 232, 249, 251, 272, 296, 301, 304, 318, 334, 342, 349, 356, 369, 377, 402, 411, 420, 440, 441, 471, 489, 521, 535, 693, 703, 716, 740, 764, 827, 851, 853], "highest_polar_longitudinal_frequency_cm-1": 869}, "ground_state": {"method": "r²SCAN", "program": "dft", "energy_above_hull_meV_per_atom": 0, "magnetic_order": "none"}, "notes_on_the_results": {"notes": ["Of the 14.6 that the ions add to the mean permittivity, 1.65 comes from the vibration at 146 cm⁻¹ (kinetic energy 52% La, 30% O and 18% Mo), 1.51 from that at 131 cm⁻¹ (71% La and 21% O) and 1.33 from that at 125 cm⁻¹ (42% O, 32% La and 26% Mo). The lowest vibration that adds 0.1 or more is at 80 cm⁻¹ (61% La, 24% Mo and 16% O), and adds 0.51. The polar vibrations' mean frequency, weighted by what each adds and taken over inverse squares, is 159 cm⁻¹.", "The lowest optical vibration's kinetic energy is 78% La and 14% Mo, and the highest one's 92% O.", "The structure's symmetry forbids piezoelectricity."]}, "run_times": {"this_property": ["r²SCAN DFPT Γ-point phonons, permittivity and Born charges with their ground state (36 atoms, 36 k-points, further k-points of its own for the field's response): 5.5 min on 16 vCPUs (Intel Xeon)."]}}